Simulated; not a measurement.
{"formula": "C22H16O", "space_group": "P-1", "property": "orbital make-up of the electronic states", "method": {"name": "r²SCAN+rVV10, with Löwdin's projections of the states", "program": "our DFT code", "known_error": "In our tests on 61 crystals, our DFT code and VASP agreed within 0.05 eV on a centre and 1 point on a share nine times in ten, but another choice of orbitals often changes a share by 10 to 60% of itself, and typically moves a centre by 0.1 eV, or by 0.3 for an early metal's d and 0.7 for a metal's p."}, "notes": ["Our DFT code projects the states on free atoms' orbitals, made orthogonal by Löwdin's method, and our own script averages over energy, so counts and shares are approximate.", "A shell's centre is the mean energy of the middle 80% of its filled states, over all its element's atoms, and its marks are the means around their 10% and 90% points. Its count includes its share of the bonds, so a formally empty shell has one too.", "What a shell has below the lowest energy that is counted, as in the 2s bands of N, O and F, is left out, so its count can be short.", "Energies are from the valence-band top, and states are counted down to −12 eV. A shell may have gaps between its marks, so its centre is a mean and needn't be a level. Weight in a distant band can pull a mark far out, and the centre too.", "The shares of the highest filled and the lowest empty state are means over any states that are degenerate with them. Those within 0.3 eV can differ, since a flatter band nearby can outweigh that state.", "The rest of the states lies in shells that aren't named, such as most elements' outer s, or in no orbital, as between the atoms.", "The remaining notes are on the crystal's structure and ground state.", "In a crystal of molecules, the gap in r²SCAN+rVV10 was typically 35 to 45% narrower than by G₀W₀ in our tests."], "structure": {"cell": {"a": 6.691, "b": 10.094, "c": 11.479, "alpha": 107.86, "beta": 93.66, "gamma": 100.19}, "sites": [["C", "2i", -0.0167, 0.2255, 0.0672], ["C", "2i", 0.0437, 0.1638, 0.8549], ["C", "2i", 0.0759, 0.1499, 0.9711], ["C", "2i", 0.0809, 0.7462, 0.164], ["C", "2i", 0.1402, 0.6812, 0.9498], ["C", "2i", 0.1728, 0.6674, 0.0681], ["C", "2i", 0.2083, 0.585, 0.8438], ["C", "2i", 0.2021, 0.2471, 0.4115], ["C", "2i", 0.2129, 0.3822, 0.4047], ["C", "2i", 0.2273, 0.2294, 0.5272], ["C", "2i", 0.2439, 0.5001, 0.5121], ["C", "2i", 0.2593, 0.3451, 0.6338], ["C", "2i", 0.2641, 0.4829, 0.6292], ["C", "2i", 0.2739, 0.6065, 0.7401], ["C", "2i", 0.2543, 0.6415, 0.4986], ["C", "2i", 0.3106, 0.5745, 0.0927], ["C", "2i", 0.3177, 0.7655, 0.6113], ["C", "2i", 0.3385, 0.7475, 0.7276], ["C", "2i", 0.3747, 0.9004, 0.5992], ["C", "2i", 0.4342, 0.8658, 0.8287], ["C", "2i", 0.4643, 0.0165, 0.7003], ["C", "2i", 0.4985, 0.9975, 0.8151], ["H", "2i", 0.0101, 0.2157, 0.158], ["H", "2i", 0.1154, 0.1044, 0.7793], ["H", "2i", 0.1085, 0.736, 0.2547], ["H", "2i", 0.1726, 0.08, 0.9869], ["H", "2i", 0.1795, 0.4758, 0.8443], ["H", "2i", 0.1792, 0.1556, 0.3283], ["H", "2i", 0.1982, 0.4015, 0.317], ["H", "2i", 0.2234, 0.124, 0.5336], ["H", "2i", 0.2817, 0.3282, 0.722], ["H", "2i", 0.2633, 0.4649, 0.0303], ["H", "2i", 0.3111, 0.5729, 0.1873], ["H", "2i", 0.3527, 0.9088, 0.5076], ["H", "2i", 0.4633, 0.8517, 0.9176], ["H", "2i", 0.4676, 0.6129, 0.0782], ["H", "2i", 0.4203, 0.9136, 0.107], ["H", "2i", 0.5141, 0.1207, 0.6907], ["O", "2i", 0.2245, 0.656, 0.3968]], "relaxed_in": "r²SCAN+rVV10", "starting_structure": "a measured one from the Crystallography Open Database"}, "values": {"filled_shells": {"C 2p": {"electrons_per_atom": 2.8, "centre_eV": -4.96, "lower_mark_eV": -9.6, "upper_mark_eV": -1.3}, "H 1s": {"electrons_per_atom": 0.7, "centre_eV": -5.81, "lower_mark_eV": -9.9, "upper_mark_eV": -3.2}, "O 2p": {"electrons_per_atom": 4.6, "centre_eV": -3.34, "lower_mark_eV": -6.7, "upper_mark_eV": -0.8}}, "shares_within_0.3_eV_of_the_valence_band_top_percent": {"C 2p": 94, "O 2p": 4, "H 1s": 1, "the rest": 1}, "shares_within_0.3_eV_of_the_conduction_band_bottom_percent": {"C 2p": 82, "O 2p": 14, "H 1s": 1, "the rest": 3}, "shares_of_the_highest_filled_state_percent": {"C 2p": 94, "O 2p": 4, "H 1s": 1, "the rest": 1}, "shares_of_the_lowest_empty_state_percent": {"C 2p": 82, "O 2p": 13, "H 1s": 1, "the rest": 3}}, "ground_state": {"method": "r²SCAN+rVV10", "program": "our DFT code", "energy_above_hull_meV_per_atom": 172, "magnetic_order": "none"}, "notes_on_the_results": {"notes": ["The remaining notes are on the crystal's structure and ground state.", "Its volume ends 8% smaller than in the measured structure from which it began. The calculation leaves out thermal and zero-point expansion."]}, "run_times": {"this_property": ["Our DFT code, r²SCAN+rVV10 single point with density of states (78 atoms, 36 k-points, 270-point k-mesh for the density of states): 2.1 min on 16 vCPUs (AMD EPYC)."]}}